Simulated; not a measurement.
{"formula": "BiInTe2", "space_group": "R3m", "property": "electronic permittivity and Born charges", "method": {"name": "HSE06 perturbation theory, with the ions held, on the structure from r²SCAN+rVV10", "program": "dft", "known_error": "In our tests of HSE06 on 19 crystals without moments, the electronic permittivity was typically 2% from the measured one, and at worst 35% too low."}, "notes": ["HSE06, or a U, can also open a gap in a crystal that is really a metal, and an insulator's response then doesn't apply to it.", "The indices and the reflectance, at normal incidence, hold well below the gap and above the vibrations, and the polarisability is by Clausius and Mossotti's relation. A single permittivity is a mean over directions, and the single index and the reflectance follow from the mean electronic permittivity. The principal indices are listed lowest first, and the birefringence is their spread.", "Tensors have x along a and y in the plane of a and b, and a Born tensor is that of the atom at its site's listed position, with a row for each direction of the field. An element's sites are numbered in the structure's order.", "The structure's stability wasn't tested in HSE06."], "caution": "Some of these results are doubtful; see the notes after them.", "structure": {"cell": {"a": 4.412, "c": 24.324}, "sites": [["Bi", "3a", 0, 0, 0], ["In", "3a", 0, 0, 0.1724], ["Te", "3a", 0, 0, 0.4075], ["Te", "3a", 0, 0, 0.5879]], "relaxed_in": "r²SCAN+rVV10", "starting_structure": "a calculated one from the Alexandria database"}, "values": {"electronic_permittivity": 26.0, "refractive_index": 5.09, "principal_refractive_indices": [4.91, 4.91, 5.443], "birefringence": 0.533, "reflectance_below_the_gap": 0.451, "electronic_polarisability_Å3_per_formula_unit": 29.1, "electronic_permittivity_tensor": [[24.1, 0, 0], [0, 24.1, 0], [0, 0, 29.6]], "born_charges_e": [{"site": "Bi", "mean": 6.65, "tensor": [[7.51, 0, 0], [0, 7.51, 0], [0, 0, 4.93]]}, {"site": "In", "mean": 3.07, "tensor": [[1.96, 0, 0], [0, 1.96, 0], [0, 0, 5.28]]}, {"site": "Te1", "mean": -4.85, "tensor": [[-4.77, 0, 0], [0, -4.77, 0], [0, 0, -5.01]]}, {"site": "Te2", "mean": -4.87, "tensor": [[-4.7, 0, 0], [0, -4.7, 0], [0, 0, -5.2]]}]}, "ground_state": {"method": "r²SCAN+rVV10", "program": "dft", "energy_above_hull_meV_per_atom": 90, "magnetic_order": "none"}, "notes_on_the_results": {"notes": ["The field's first k-mesh was too coarse, so HSE06's response is from a finer one. The DFT code puts the error of ε∞ from its k-points at 0.4, or 1.5% of its mean, which is within the 5% that we allow.", "The crystal has no gap in r²SCAN+rVV10, and a separate run found one of 0.15 eV in HSE06. Band gap in HSE06, with spin–orbit coupling: none, or under 0.05 eV, against 0.15 eV without it.", "Where the gap without exact exchange is narrow or closed, as it is here, HSE06's electronic permittivity can be far off. In our test on PbS, as HSE06 relaxed it, it was 24% too low.", "The remaining notes are on the crystal's structure and ground state.", "Another structure of this formula, one built by analogy with a form of TlBiTe₂, in space group R-3m, lies 45 meV per atom below the crystal.", "The ground state's bands, in r²SCAN+rVV10, touch or overlap only slightly, and that functional can close a real gap.", "Spin–orbit coupling takes the ground state's density of states at the Fermi level from 0.00 to 0.02 per eV per atom."]}, "run_times": {"this_property": ["HSE06 single point (4 atoms, 64 k-points): 13 s on 16 vCPUs (AMD EPYC).", "HSE06 DFPT permittivity and Born charges with their ground state (4 atoms, 64 k-points): 5.2 min on 16 vCPUs (AMD EPYC).", "HSE06 DFPT permittivity and Born charges with their ground state (4 atoms, 256 k-points, 2,048-point non-uniform k-mesh for the field's response in a reduced basis, 3×3×3 k-mesh for the exact exchange in that response): 13 min on 32 vCPUs (Intel Xeon).", "Together these used 8.5 vCPU-hours."]}}